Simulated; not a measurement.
{"formula": "YbGa", "space_group": "Pm-3m", "property": "Bader charges", "method": {"name": "r²SCAN, with Bader's analysis of the density", "program": "our DFT code", "known_error": "In our tests on over 100 crystals, our DFT code's and VASP's mean charges of an element differed by 0.01 e in the median, and by about 0.3 e at most, in perchlorates, where our DFT code's match a calculation with all the electrons."}, "notes": ["A Bader charge is not an oxidation state: in a salt it's usually smaller, and in an alloy it also counts how the atoms share the space.", "Our own script averages the atoms' charges, and gives any maximum of the density on a bond between two like atoms of a non-metal or metalloid to those atoms.", "Electrons between the atoms, as in an electride, count as an atom's unless the density has a maximum there.", "The values leave out spin–orbit coupling.", "The remaining notes are on the crystal's structure and ground state.", "A real form can lie above another if it is made at high pressure or temperature. DFT can also misrank two forms, as r²SCAN puts rutile above anatase, and hcp Co above bcc.", "r²SCAN binds trivalent Yb too weakly, by about 0.6 eV for each Yb atom beyond its usual error, and divalent YbCl₂ by 0.4, in our tests against measurement. It also puts Yb's filled 4f levels too high, which narrows the gap of a compound of divalent Yb or closes it."], "caution": "The crystal's structure or ground state is in some doubt; see the notes after the results.", "values": {"mean_charges_e": {"Yb": 1.25, "Ga": -1.25}, "mean_basin_volumes_Å3": {"Yb": 17.4, "Ga": 27.8}}, "structure": {"cell": {"a": 3.561}, "sites": [["Yb", "1a", 0, 0, 0], ["Ga", "1b", 0.5, 0.5, 0.5]], "relaxed_in": "r²SCAN", "starting_structure": "a measured one from the Crystallography Open Database"}, "ground_state": {"method": "r²SCAN", "program": "our DFT code", "energy_above_hull_meV_per_atom": 10, "magnetic_order": "none"}, "notes_on_the_results": {"notes": ["The remaining notes are on the crystal's structure and ground state.", "The crystal's relaxation began in space group P4/mmm with 2 atoms in the primitive cell, and ended within 0.03 Å of the higher symmetry of space group Pm-3m.", "The crystal lies 10 meV per atom above another structure of this formula, one built by analogy with a form of CaIn, in space group I4/mmm.", "Spin–orbit coupling takes the ground state's density of states at the Fermi level from 0.82 to 1.77 per eV per atom. So large a change may come from a sharp peak, and is then unreliable."]}, "run_times": {"this_property": ["Our DFT code, r²SCAN single point with Bader charges (2 atoms, 4,394 k-points): 16 s on 4 vCPUs (AMD EPYC)."]}}